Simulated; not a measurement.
{"formula": "Tl3AsS3", "space_group": "R3m", "property": "piezoelectric response", "method": {"name": "r²SCAN+rVV10, from the Berry phases and stresses of strained cells, the Born charges and the vibrations at Γ, at 0 K, with the response to a field in r²SCAN", "program": "dft", "known_error": "In our tests of r²SCAN on three crystals like wurtzite, d₃₃ was 2 to 20% from the measured one, and a soft crystal's coefficients, or those whose electrons' and atoms' parts largely cancel, can be much further off."}, "notes": ["The coefficients are the independent ones of one domain, in Voigt's notation, with x along a and y in the plane of a and b. e is for a held strain, and d for a free crystal. Both change sign in the inverted crystal.", "The values leave out spin–orbit coupling.", "The remaining notes are on the crystal's structure and ground state.", "Without spin–orbit coupling, a narrow gap in r²SCAN+rVV10 of a compound of Sb, Te, Hg or Tl can be too wide as well as too narrow."], "structure": {"cell": {"a": 9.561, "c": 7.005}, "sites": [["Tl", "9b", 0.1289, 0.8711, 0], ["As", "3a", 0, 0, 0.575], ["S", "9b", 0.1227, 0.8773, 0.4344]], "relaxed_in": "r²SCAN+rVV10", "starting_structure": "a measured one from the Crystallography Open Database"}, "values": {"largest_longitudinal_e_C_per_m2": 0.69, "largest_longitudinal_d_pC_per_N": 24.4, "largest_shear_d_pC_per_N": 37.9, "size_of_hydrostatic_d_pC_per_N": 14.1, "largest_longitudinal_g_mV_m_per_N": 132, "largest_thickness_coupling_k2_percent": 7.1, "largest_shear_thickness_coupling_k2_percent": 5.3, "largest_clamped_film_e31f_C_per_m2": 0.28, "largest_harvesting_figure_GPa": 0.37, "e_C_per_m2": {"e15": 0.3, "e22": -0.12, "e31": 0.19, "e33": 0.69}, "d_pC_per_N": {"d15": 36.1, "d22": -5.8, "d31": -5.1, "d33": 24.4}, "elastic_constants_GPa": {"C11": 40.8, "C12": 17.0, "C13": 20.1, "C33": 36.9, "C44": 8.5, "C14": -0.4}}, "ground_state": {"method": "r²SCAN+rVV10", "program": "dft", "energy_above_hull_meV_per_atom": 0, "magnetic_order": "none"}, "notes_on_the_results": {"notes": ["The longitudinal e is largest in size along c, at +0.69 C/m². Of that, −0.48 comes from the electrons with the atoms held, and +1.17 from the atoms' shifts, to which the vibration at 92 cm⁻¹ (36% As, 35% Tl and 29% S, by kinetic energy) gives +1.00.", "A plate's most nearly longitudinal thickness vibration has a coupling k² of up to 7.1%, with the plate's normal along c. Along it, the static permittivity with the cell held is 19.2, and the stiffness against stretching is 37 GPa. A shear thickness vibration's k² is up to 5.3%, with the normal along (x, y, z) = (0.00, 0.97, 0.23). Its motion is along (x, y, z) = (0.00, −0.22, 0.97), with an e of 0.32 C/m² in size and a stiffness at zero field of 8.5 GPa. The static permittivity along that normal is 23.7.", "In a film that its substrate holds in the plane, the transverse coefficient e₃₁,f, which is the charge on its faces for a stretch in the plane, is up to 0.28 C/m² in size, with the film's normal along (x, y, z) = (0.00, −0.85, 0.53). With that normal, e₃₁,f is −0.28 C/m² for a stretch along (x, y, z) = (1.00, 0.00, 0.00), against −0.17 for one across that. Of the −0.28, −0.10 comes from the electrons with the atoms held, and −0.18 from the atoms' shifts, to which the vibration at 196 cm⁻¹ (88% S and 11% As, by kinetic energy) gives −0.25. The harvesting figure e₃₁,f²/ε is up to 0.37 GPa, with the normal along (x, y, z) = (0.00, −0.81, 0.59), where the film's relative permittivity is 23.5.", "In size, the largest longitudinal d is 24.4 pC/N, along c. The largest voltage coefficient g of a plate with electrodes on its faces, which is d over the free crystal's permittivity, both along its normal, is 132 mV m/N, along c. The largest shear coefficient of any cut is 37.9 pC/N in size, with the field along a, and the shear in a plane that contains the field. The hydrostatic coefficient, which is the polarisation that an equal pressure on all sides gives, is 14.1 pC/N in size. The least principal strain coefficient for a field along the polar axis is too unsure to count as a result, since a small error in the forces would change it by more than a quarter. The smaller entries of d are as uncertain, though the largest is firm.", "Those oversensitive figures came out as follows: the least principal strain coefficient −5.1 pC/N."]}, "run_times": {"this_property": ["r²SCAN+rVV10 finite-difference Γ-point phonons with their ground state (7 atoms, 180 k-points): 48 s on 16 vCPUs (AMD EPYC).", "r²SCAN DFPT permittivity and Born charges with their ground state (7 atoms, 180 k-points, further k-points of its own for the field's response): 19 s on 16 vCPUs (AMD EPYC).", "r²SCAN+rVV10 single point with Berry-phase polarisation, 5 runs (7 atoms, 6×6×6 k-mesh): 10 to 19 s each on 4 vCPUs (AMD EPYC), summing to 80 s.", "Together these used 23 vCPU-minutes."]}}